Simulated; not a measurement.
{"formula": "RbNa2BO3", "space_group": "Pmmn", "property": "spin–orbit splittings at the band edges", "method": {"name": "r²SCAN with spin–orbit coupling", "program": "dft", "known_error": "In our tests on 11 semiconductors with no atom heavier than tellurium, r²SCAN's split-off energies were typically 5% under the measured ones (in Carrier and Wei, arXiv:cond-mat/0403409), while its gaps are usually too narrow, and its spin splittings have had only one test against measurement (Sakano et al., arXiv:1205.3005)."}, "notes": ["The bands, and so the gap, were made self-consistent with spin–orbit coupling, with no atom moved.", "The crystal has an inversion, which with time reversal keeps every level twofold, so no band's spins are split.", "Coordinates of k are in the reciprocal axes of the conventional cell.", "The remaining notes are on the crystal's structure and ground state.", "The gap in r²SCAN is typically 20 to 30% too narrow, by our tests."], "structure": {"origin_choice": 2, "cell": {"a": 5.668, "b": 6.084, "c": 5.526}, "sites": [["Rb", "2a", 0.25, 0.25, 0.1104], ["Na", "4e", 0.25, 0.5187, 0.6343], ["B", "2b", 0.25, 0.75, 0.2133], ["O", "2b", 0.25, 0.75, 0.9639], ["O", "4f", 0.5398, 0.25, 0.655]], "relaxed_in": "r²SCAN", "starting_structure": "a measured one from the Crystallography Open Database"}, "values": {"r²SCAN_gap_without_the_coupling_eV": 3.84, "r²SCAN_gap_with_the_coupling_eV": 3.84, "valence_top_at": "zone-boundary point k = (0, 0, 0.5)", "conduction_bottom_at": "Γ", "valence_spin_splitting_meV": 0, "valence_spin_splitting_coefficient_α_eV_Å": 0, "conduction_spin_splitting_meV": 0, "conduction_spin_splitting_coefficient_α_eV_Å": 0}, "ground_state": {"method": "r²SCAN", "program": "dft", "energy_above_hull_meV_per_atom": 0, "magnetic_order": "none"}, "notes_on_the_results": {"notes": ["Without the coupling, neither edge is a threefold level that lies clear of the other bands, so no split-off energy is given."]}, "run_times": {"this_property": ["r²SCAN+SOC single point with band energies (14 atoms, 54 k-points, with a search for the band edges over many further k-points): 8 s on 16 vCPUs (AMD EPYC)."]}}